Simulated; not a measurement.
{"material": "amorphous SiO₂/largely crystalline HfO₂ with an oxide layer of 75% Ho and 25% U", "family": "dipole layers between amorphous silica and largely crystalline hafnia", "design": {"dopant": "U", "codopant": "Ho", "share": 75}, "added_cations_1e14_per_cm2": {"Ho": 5.44, "U": 1.81}, "method": "Learned potentials made this structure. NEP89 quenched the two films, and PET-MAD relaxed them, and then, with every mass set to 25 u, melted the middle of the stack at 5000 K, held it at 3200 K for 4.5 ps, cooled it to 1400 K in 9 ps and then to 100 K, and relaxed it. r²SCAN in our DFT code at 500 eV (PAW, Γ point, dipole correction) then relaxed it for up to 12 steps, towards 0.12 eV/Å. Atoms tagged 0 stayed where the potentials put them, and those tagged 2 moved as one body. The undoped stacks' and crystalline oxides' values were calculated beforehand in our DFT code, with the same PAW files. A threshold shift is the vacuum step of a blank, which is the same stack with a layer of HfO₂, less this stack's. The learned potential is poor for open 4f shells, so it melted Y in place of Ho, and only the DFT relaxation tells the two apart. There Ho is trivalent, with its 4f electrons held in the core, so their levels are left out of the gap.", "check_against_measurements": "This method missed its check: for six elements, differences between mean shifts were 0.32 V off, where 0.25 was allowed and predicting no change gives 0.44. That supports a large change's direction, and not its size. The other quantities are unchecked. No measured shift was compared for Ho. No measured shift was compared for U.", "limits": "There is no silicon channel, gate metal or fixed charge, and the layer was put at the interface by hand. The potentials have no explicit long-range electrostatics. PET-MAD's energies favour large dipoles more than r²SCAN's do, so it probably exaggerates differences between layers. The slab's free faces can set its gap. The melt's height is fixed by an assumed volume for each oxide, which the added thickness mostly repeats.", "note": "This is one small glass. Its step scatters from glass to glass by 0.6 to 1.2 V, depending on the layer, so only the mean of many is a prediction. A state's shares are as our DFT code divides it among the atoms, and another division would give other shares.", "caution": "Some of these results are doubtful; see the notes after them.", "zero_of_the_shifts": "The blank only adds HfO₂ to HfO₂, which should shift nothing, yet its vacuum step lies 0.26 ± 0.05 V from that of the stack with no layer, for an unknown cause. So the zero of these shifts is unsure by about that much, and those from the blank were mostly more negative than the measured ones. This layer's mean shift is negative from the blank and positive from the stack with no layer, so the calculation doesn't show which way it moves a threshold.", "threshold_shift_of_all_cells_V": {"mean": -0.225, "standard_error": 0.073, "cells": 126, "mean_from_the_stack_with_no_layer": 0.042}, "r2SCAN": {"vacuum_step_hafnia_less_silica_eV": -0.637, "slab_gap_eV": 1.17, "highest_filled_state_shares": {"Si": 0.0, "O": 0.95, "Hf": 0.05, "Ho": 0.0, "U": 0.0}, "lowest_empty_state_shares": {"Si": 0.0, "O": 0.09, "Hf": 0.0, "Ho": 0.0, "U": 0.9}, "threshold_shift_V": -1.158, "largest_force_left_eV_per_angstrom": 0.383, "dopants": {"Ho": {"effective_coordination_number": 5.74, "oxygen_bond_angstrom": 2.272, "share_of_its_oxygens_on_Si": 0.72, "share_of_its_oxygens_on_Hf": 0.45}, "U": {"effective_coordination_number": 4.65, "oxygen_bond_angstrom": 2.046, "share_of_its_oxygens_on_Si": 0.25, "share_of_its_oxygens_on_Hf": 0.75}}, "Si_O_Si_bridges": 36, "oxygens_on_one_Si": 24, "O_O_bonds": 0}, "structure_from_the_learned_potentials": {"cell_angstrom": [10.5, 10.5, 29.0], "elements": "Si O O Si O O Si O O O O O O O O O O O Si Si O Si O O O O Si Si O O Si O O Si Si O Si O Si Si O O O O Si Si O O O O O O O Si Si O O O Si Si Si O O Si O O O Si O O O Si O O O O Hf O O O O Hf O O O O Hf O O O O O O Hf O Hf O O Hf O O O O Hf Hf Hf Hf Hf O Hf Hf Hf Hf O Hf Hf Hf O Hf O O O O Hf O Hf O O O O O O O O O O Hf O O Hf O Hf O O O Ho O O U O O O Ho O Ho O Ho O U O O O O Ho O Ho O", "tags": "00100110100011011001000010011011101100100111100001101101110010010111010111121121111211222212122221221222112121112122112211122111221212221122211211111111111111111111111", "positions_angstrom": [[9.808, 4.388, 5.925], [6.827, 3.411, 7.719], [1.939, 6.424, 13.274], [0.954, 9.727, 6.372], [6.502, 7.398, 5.376], [5.021, 6.968, 9.747], [3.043, 4.513, 9.121], [2.878, 5.903, 8.281], [8.661, 7.483, 9.72], [0.759, 0.532, 5.387], [5.803, 4.938, 5.928], [9.678, 7.114, 7.38], [4.209, 7.854, 14.064], [3.602, 4.961, 10.617], [9.866, 4.404, 7.54], [2.945, 8.292, 9.226], [1.538, 1.298, 18.21], [4.779, 7.23, 7.213], [6.358, 0.833, 6.36], [8.402, 0.258, 11.083], [8.28, 4.0, 5.531], [10.03, 7.358, 5.817], [0.396, 3.266, 5.432], [7.738, 0.859, 7.259], [5.42, 6.242, 12.199], [0.888, 8.255, 5.691], [6.811, 3.658, 6.122], [9.981, 6.858, 10.518], [5.567, 1.736, 16.095], [4.859, 0.7, 7.076], [0.106, 4.26, 8.986], [3.212, 1.106, 15.296], [7.266, 6.552, 14.691], [3.263, 0.778, 7.511], [5.833, 3.404, 9.029], [5.97, 2.148, 9.973], [3.914, 7.117, 8.556], [10.159, 9.804, 7.394], [3.123, 0.866, 10.663], [6.037, 6.415, 6.572], [4.265, 3.652, 8.538], [10.336, 2.616, 16.094], [6.223, 4.672, 10.101], [1.652, 3.748, 8.916], [5.078, 5.678, 10.734], [0.844, 1.93, 6.237], [7.196, 6.24, 7.73], [6.655, 10.052, 5.379], [10.175, 5.834, 5.25], [6.888, 3.962, 12.975], [0.169, 5.765, 9.561], [2.39, 1.992, 6.8], [0.648, 7.968, 10.719], [4.623, 1.536, 14.706], [7.415, 8.677, 5.774], [8.351, 1.816, 11.659], [9.941, 3.332, 10.14], [3.371, 0.946, 9.082], [9.21, 0.554, 7.906], [8.287, 7.394, 8.148], [9.881, 2.282, 14.542], [6.299, 2.237, 5.516], [8.869, 8.301, 5.129], [2.088, 8.646, 10.566], [10.222, 1.77, 7.437], [9.773, 7.543, 14.558], [1.836, 10.26, 10.697], [8.289, 7.65, 15.315], [7.6, 8.695, 7.416], [8.999, 0.39, 9.526], [2.43, 9.941, 7.04], [2.716, 7.867, 13.503], [4.417, 0.823, 18.843], [9.649, 5.219, 20.085], [1.858, 4.349, 15.23], [6.166, 8.893, 23.86], [9.471, 8.927, 18.27], [3.629, 8.267, 19.485], [2.667, 8.896, 23.862], [9.344, 2.458, 18.859], [3.676, 3.248, 17.423], [1.8, 8.659, 16.539], [6.066, 5.263, 20.297], [4.412, 6.49, 21.857], [8.287, 0.298, 17.58], [6.196, 7.733, 19.39], [4.41, 2.492, 23.433], [9.664, 6.454, 23.818], [0.914, 9.215, 22.048], [2.664, 3.641, 23.871], [4.316, 5.684, 17.946], [6.161, 1.199, 23.804], [7.862, 9.153, 14.763], [2.664, 10.33, 22.328], [0.906, 1.244, 21.848], [6.166, 10.33, 22.331], [4.41, 1.24, 21.848], [0.108, 9.883, 16.558], [9.665, 10.334, 22.334], [9.666, 8.898, 23.866], [9.327, 7.653, 19.731], [4.415, 9.213, 22.042], [7.914, 1.243, 21.852], [4.416, 7.746, 23.438], [5.061, 9.474, 18.76], [7.644, 6.448, 19.753], [0.911, 2.492, 23.438], [5.937, 5.311, 13.962], [6.159, 3.641, 23.861], [0.748, 6.423, 19.705], [7.86, 1.176, 19.682], [10.249, 1.278, 17.562], [7.917, 7.746, 23.439], [5.206, 4.706, 15.697], [6.162, 5.081, 22.337], [2.663, 5.082, 22.344], [3.285, 1.238, 17.362], [9.771, 5.338, 15.853], [0.915, 7.748, 23.443], [9.662, 1.202, 23.809], [3.006, 8.323, 11.904], [1.018, 5.12, 18.124], [6.006, 9.509, 16.997], [9.664, 5.084, 22.345], [7.917, 6.492, 21.856], [2.682, 4.966, 17.039], [6.576, 2.646, 18.862], [0.84, 8.015, 18.266], [7.915, 3.966, 22.051], [7.918, 9.215, 22.046], [2.579, 5.636, 20.22], [2.664, 6.453, 23.814], [9.493, 10.41, 19.747], [2.66, 1.199, 23.799], [0.913, 3.968, 22.056], [6.167, 6.451, 23.809], [4.418, 6.516, 19.768], [4.343, 0.286, 11.539], [4.409, 3.964, 22.046], [7.912, 2.495, 23.438], [9.661, 3.643, 23.87], [7.01, 0.208, 15.905], [5.613, 0.301, 14.05], [0.91, 6.495, 21.86], [6.439, 10.36, 20.121], [0.393, 1.593, 11.482], [9.483, 6.144, 11.866], [7.499, 5.358, 18.105], [0.551, 5.683, 14.554], [9.821, 3.65, 13.606], [9.663, 10.136, 11.911], [8.504, 7.783, 16.912], [9.361, 4.341, 17.8], [0.431, 1.347, 13.695], [10.01, 9.817, 14.067], [2.415, 2.161, 11.245], [6.042, 1.84, 12.102], [1.702, 8.858, 14.332], [5.959, 3.81, 17.388], [2.015, 6.724, 16.055], [4.704, 2.705, 13.629], [7.626, 3.409, 16.518], [6.995, 10.09, 11.46], [5.302, 9.085, 12.559], [8.648, 1.204, 14.748], [8.619, 4.139, 11.773], [3.297, 9.604, 17.197]]}, "structure_after_r2SCAN": {"cell_angstrom": [10.5, 10.5, 29.0], "elements": "Si O O Si O O Si O O O O O O O O O O O Si Si O Si O O O O Si Si O O Si O O Si Si O Si O Si Si O O O O Si Si O O O O O O O Si Si O O O Si Si Si O O Si O O O Si O O O Si O O O O Hf O O O O Hf O O O O Hf O O O O O O Hf O Hf O O Hf O O O O Hf Hf Hf Hf Hf O Hf Hf Hf Hf O Hf Hf Hf O Hf O O O O Hf O Hf O O O O O O O O O O Hf O O Hf O Hf O O O Ho O O U O O O Ho O Ho O Ho O U O O O O Ho O Ho O", "tags": "00100110100011011001000010011011101100100111100001101101110010010111010111121121111211222212122221221222112121112122112211122111221212221122211211111111111111111111111", "positions_angstrom": [[9.808, 4.388, 5.925], [6.827, 3.411, 7.719], [1.62, 6.453, 13.075], [0.954, 9.727, 6.372], [6.502, 7.398, 5.376], [4.942, 6.927, 9.819], [3.022, 4.497, 9.093], [2.878, 5.903, 8.281], [8.595, 7.413, 9.73], [0.759, 0.532, 5.387], [5.803, 4.938, 5.928], [9.678, 7.114, 7.38], [3.796, 8.029, 14.019], [3.533, 4.883, 10.605], [9.866, 4.404, 7.54], [2.919, 8.302, 9.147], [0.924, 1.215, 17.76], [4.779, 7.23, 7.213], [6.358, 0.833, 6.36], [8.299, 0.123, 10.978], [8.28, 4.0, 5.531], [10.03, 7.358, 5.817], [0.396, 3.266, 5.432], [7.738, 0.859, 7.259], [5.31, 5.995, 12.281], [0.888, 8.255, 5.691], [6.811, 3.658, 6.122], [9.911, 6.78, 10.511], [5.052, 1.681, 15.891], [4.859, 0.7, 7.076], [0.094, 4.146, 8.96], [2.765, 1.273, 14.829], [6.804, 6.37, 14.507], [3.263, 0.778, 7.511], [5.814, 3.391, 9.008], [5.985, 2.118, 9.913], [3.914, 7.117, 8.556], [10.159, 9.804, 7.394], [2.982, 0.828, 10.624], [6.037, 6.415, 6.572], [4.265, 3.652, 8.538], [9.646, 2.66, 15.801], [6.194, 4.666, 10.066], [1.65, 3.719, 8.86], [5.001, 5.598, 10.778], [0.844, 1.93, 6.237], [7.196, 6.24, 7.73], [6.655, 10.052, 5.379], [10.175, 5.834, 5.25], [6.843, 3.657, 12.667], [0.046, 5.613, 9.622], [2.39, 1.992, 6.8], [0.564, 7.898, 10.563], [4.253, 1.588, 14.422], [7.415, 8.677, 5.774], [8.275, 1.683, 11.509], [9.917, 3.136, 10.022], [3.329, 1.002, 9.07], [9.21, 0.554, 7.906], [8.287, 7.394, 8.148], [9.393, 2.213, 14.231], [6.299, 2.237, 5.516], [8.869, 8.301, 5.129], [1.974, 8.639, 10.428], [10.222, 1.77, 7.437], [9.259, 7.516, 14.36], [1.682, 10.242, 10.529], [7.725, 7.544, 15.039], [7.6, 8.695, 7.416], [8.937, 0.27, 9.464], [2.43, 9.941, 7.04], [2.357, 7.919, 13.37], [3.778, 0.75, 18.406], [8.84, 5.078, 19.6], [1.282, 4.303, 14.877], [5.379, 8.726, 23.395], [8.838, 8.869, 18.007], [2.856, 8.197, 18.917], [1.881, 8.729, 23.397], [8.67, 2.386, 18.411], [3.009, 3.192, 17.167], [1.193, 8.569, 16.321], [5.299, 5.136, 19.795], [3.625, 6.323, 21.393], [7.702, 0.2, 17.266], [5.44, 7.643, 19.006], [3.624, 2.325, 22.969], [8.877, 6.287, 23.354], [0.127, 9.048, 21.584], [1.877, 3.474, 23.406], [3.636, 5.651, 17.536], [5.375, 1.032, 23.34], [7.259, 9.026, 14.418], [1.878, 10.163, 21.864], [0.12, 1.077, 21.384], [5.379, 10.164, 21.867], [3.623, 1.073, 21.383], [-0.498, 9.789, 16.261], [8.879, 10.167, 21.87], [8.879, 8.731, 23.402], [8.586, 7.538, 19.384], [3.628, 9.046, 21.578], [7.128, 1.076, 21.388], [3.629, 7.579, 22.974], [4.372, 9.383, 18.299], [6.894, 6.34, 19.319], [0.125, 2.325, 22.974], [5.791, 4.719, 13.93], [5.372, 3.474, 23.397], [-0.038, 6.27, 19.287], [7.162, 1.097, 19.281], [9.628, 1.222, 17.168], [7.13, 7.58, 22.974], [4.329, 4.653, 15.4], [5.376, 4.914, 21.873], [1.876, 4.915, 21.879], [2.683, 1.189, 16.92], [9.233, 5.2, 15.314], [0.128, 7.581, 22.979], [8.875, 1.035, 23.344], [2.814, 8.325, 11.799], [0.22, 5.01, 17.678], [5.419, 9.37, 16.608], [8.877, 4.917, 21.88], [7.131, 6.325, 21.392], [1.976, 4.872, 16.711], [6.011, 2.648, 18.326], [0.172, 7.944, 18.014], [7.128, 3.799, 21.587], [7.132, 9.048, 21.581], [1.829, 5.517, 19.719], [1.878, 6.286, 23.35], [8.764, 10.315, 19.507], [1.873, 1.032, 23.335], [0.127, 3.801, 21.592], [5.381, 6.284, 23.344], [3.655, 6.47, 19.352], [4.214, 0.199, 11.433], [3.623, 3.796, 21.582], [7.126, 2.328, 22.974], [8.875, 3.476, 23.406], [6.453, 0.082, 15.609], [5.216, 0.309, 13.838], [0.123, 6.328, 21.396], [5.751, 10.265, 19.632], [0.236, 1.531, 11.52], [9.414, 6.046, 11.865], [6.796, 5.28, 17.637], [0.059, 5.692, 14.126], [9.565, 3.479, 13.184], [9.556, 9.99, 11.786], [7.906, 7.724, 16.637], [8.654, 4.251, 17.3], [0.043, 1.197, 13.681], [9.527, 9.724, 13.917], [2.26, 2.081, 11.271], [6.019, 1.664, 11.99], [1.198, 8.811, 14.124], [5.198, 3.877, 17.042], [1.367, 6.654, 15.79], [4.625, 2.794, 13.436], [6.699, 3.768, 15.626], [6.878, 9.998, 11.398], [5.074, 8.977, 12.542], [8.13, 1.142, 14.425], [8.391, 4.047, 11.374], [2.73, 9.606, 16.682]]}, "notes_on_the_results": {"known_limit": "Where our DFT code holds a lanthanide's 4f shell in the core, it uses pslibrary's PAW files with an added f projector. That projector was set by agreement with VASP, so a repeat in VASP isn't wholly independent. "}, "run_times": ["melt and quench of 2 cells with the learned potential PET-MAD, 64 runs (167 atoms): 2,405 to 5,706 s each on 4 vCPUs (AMD EPYC, Intel Xeon).", "r²SCAN relaxation in our DFT code, 128 runs (167 atoms): 357 to 2,439 s each on 16 vCPUs (AMD EPYC, Intel Xeon).", "HSE06 single point in our DFT code, 4 runs (167 atoms): 671 to 1,507 s each on 16 vCPUs (AMD EPYC, Intel Xeon)."]}